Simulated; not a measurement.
{"formula": "La4AgZn", "space_group": "P4/mmm", "property": "a calculation that gave no result", "of": {"calculation": "magnetocrystalline anisotropy", "settings": {"functional": "r2SCAN", "self-consistent": false}}, "method": {"name": "magnetocrystalline anisotropy, for the crystal as relaxed in r²SCAN", "program": "dft"}, "notes": ["The remaining notes are on the crystal's structure and ground state.", "r²SCAN can give a metal moments that are too large, or that the real one lacks, and can choose the wrong order."], "structure": {"cell": {"a": 3.831, "c": 12.644}, "sites": [["La", "2g", 0, 0, 0.3614], ["La", "2h", 0.5, 0.5, 0.148], ["Ag", "1a", 0, 0, 0], ["Zn", "1d", 0.5, 0.5, 0.5]], "relaxed_in": "r²SCAN", "starting_structure": "a calculated one from the Alexandria database"}, "ground_state": {"method": "r²SCAN", "program": "dft", "energy_above_hull_meV_per_atom": 2, "magnetic_order": "ferromagnetic", "kind_of_order_is_decided_in_this_method": false}, "notes_on_the_results": {"notes": ["The anisotropy is not settled, since the spins' response to spin–orbit coupling could not be solved."]}, "run_times": {"this_calculation": ["r²SCAN single point with force-theorem magnetic anisotropy, stopped by an error (6 atoms, 200 k-points, spin-polarised): 26 s on 16 vCPUs (AMD EPYC)."]}}